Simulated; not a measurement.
{"formula": "V14Al", "space_group": "P4_2/mnm", "property": "relaxed structure and formation energy", "method": {"name": "r²SCAN", "program": "dft", "known_error": "On magnetic metals in our tests, it missed measured formation enthalpies by 0.08 eV per atom and volumes by 2% on average. Its competing phases and elements may have used any of our builds. Put on one zero, their energies agreed within 0.13 meV per atom in nine of ten, but about one magnetic run in fifty ended in another state."}, "notes": ["A learned potential took the relaxation's first steps, and DFT finished it. No distortion of lower symmetry was looked for, except any that an order of spins or orbitals brings, so the crystal may be unstable against one.", "The hull is built from a list of measured and predicted phases of these elements, in the same method. Most of those were relaxed by a learned potential and then loosely by DFT, which in a few left the potential's cell as it was.", "In our tests the cohesive energies of 22 transition metals missed by 0.4 eV per atom on average, and a compound carries its elements' errors in proportion.", "The states at the Fermi level are averaged over about 0.1 eV.", "A label such as V1 counts that element's sites, in the structure's order.", "The formation energy is relative to bcc V and fcc Al.", "Our list of phases has no other structure of this formula, so none was compared."], "caution": "Some of these results are doubtful; see the notes after them.", "structure": {"cell": {"a": 9.387, "c": 4.669}, "sites": [["V", "4f", 0.3901, 0.3901, 0], ["V", "8i", 0.0698, 0.7379, 0], ["V", "8i", 0.1284, 0.4645, 0], ["V", "8j", 0.1838, 0.1838, 0.2505], ["Al", "2a", 0, 0, 0]], "relaxed_in": "r²SCAN", "before_relaxation": {"source": "a calculated one from the Open Quantum Materials Database", "space_group": "P4_2/mnm", "cell": {"a": 9.419, "c": 4.584}, "sites": [["V", "4f", 0.3878, 0.3878, 0], ["V", "8i", 0.0698, 0.7382, 0], ["V", "8i", 0.1279, 0.4646, 0], ["V", "8j", 0.1835, 0.1835, 0.2513], ["Al", "2a", 0, 0, 0]]}}, "values": {"formation_energy_eV_per_atom": -0.004, "energy_above_hull_meV_per_atom": 70, "cohesive_energy_eV_per_atom": 4.6, "band_gap_eV": 0.0, "states_at_fermi_level_per_eV_per_atom": 1.01, "unenhanced_sommerfeld_coefficient_mJ_per_K2_per_mol_of_atoms": 2.38, "density_g_per_cm3": 5.97, "volume_Å3_per_atom": 13.71, "magnetic_order": "antiferromagnetic", "kind_of_order_is_decided_in_this_method": true, "net_moment_μB_per_formula_unit": 0.0, "dimensions_of_bonding": 3, "is_polar": false, "nearest_neighbours_Å": {"V–V": 2.33, "V–Al": 2.55}, "neighbours": {"V1": "13 V at 2.55 to 3.07 Å and 2 Al at 2.75 Å", "V2": "1 Al at 2.55 Å and 11 V at 2.55 to 2.76 Å [icosahedron]", "V3": "14 V at 2.50 to 2.95 Å", "V4": "13 V (2 at 2.33 to 2.34 and 11 at 2.64 to 3.07 Å, the nearest two 180° apart) and 1 Al at 2.71 Å", "Al": "12 V (4 at 2.55, 4 at 2.71 and 4 at 2.75 Å) [icosahedron]"}, "lowest_mixture_of_other_formulas": [{"formula": "V", "share_of_atoms": 0.733}, {"formula": "V3Al", "space_group": "Fm-3m", "share_of_atoms": 0.267, "formation_energy_eV_per_atom": -0.278, "structure_is_from": "our own calculations"}], "energy_above_that_mixture_meV_per_atom": 70}, "notes_on_the_results": {"notes": ["DFT often gives a metal weak moments that the real one lacks, so this one's may not be real."]}, "run_times": {"relaxation_and_ground_state": ["The learned potential PET-OMat, first guess at the structure, which DFT may not use (30 atoms): 14 s on 4 vCPUs (Intel Xeon).", "r²SCAN single point, 4 runs (30 atoms): from 25 s (80 k-points, light settings) to 95 s (24 k-points, spin-polarised) on 4 vCPUs (Intel Xeon), summing to 3.3 min.", "r²SCAN single point, 16 runs: from 13 s to 3.8 min (both of those: 30 atoms, 80 k-points, spin-polarised, light settings) on 16 vCPUs, summing to 14 min.", "r²SCAN relaxation, 3 runs (30 atoms, 90 k-points): from 11 s to 46 s (both of those: 6 steps) on 16 vCPUs, summing to 99 s.", "r²SCAN single point with band energies (30 atoms, 216 k-points, bands at 119 k-points, spin-polarised): 68 s on 16 vCPUs (AMD EPYC).", "Together these used 4.7 vCPU-hours."]}}